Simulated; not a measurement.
{"formula": "Hf6RuSb2", "space_group": "P-62m", "property": "plasma frequency and Fermi velocity", "method": {"name": "r²SCAN", "program": "The DFT code and BoltzTraP2 26.3.1", "known_error": "In our tests on 28 metals, its plasma frequencies missed the measured ones by 13% in the median and were mostly too high, most of all in the magnets Fe and FeSn, at 1.7 and 2.6 times the measured."}, "notes": ["BoltzTraP2 interpolated the bands from 266 irreducible k-points. The sums over the Fermi surface are at 300 K, without spin–orbit coupling. The plasma frequency is Drude's, unscreened. All electrons are taken to have one mean free path λ, which isn't calculated. Correlations that make electrons heavier are left out."], "values": {"plasma_frequency_eV": 3.25, "rms_fermi_velocity_1e5_m_per_s": 3.66, "resistivity_times_mean_free_path_1e-16_ohm_m2": 18.2, "lowest_plasma_frequency_eV": 1.76, "highest_plasma_frequency_eV": 5.06, "resistivity_times_mean_free_path_along_best_axis_1e-16_ohm_m2": 7.93, "resistivity_times_mean_free_path_along_worst_axis_1e-16_ohm_m2": 51.7}, "structure": {"cell": {"a": 7.797, "c": 3.585}, "sites": [["Hf", "3f", 0.3993, 0, 0], ["Hf", "3g", 0.7515, 0, 0.5], ["Ru", "1a", 0, 0, 0], ["Sb", "2d", "1/3", "2/3", 0.5]], "relaxed_in": "r²SCAN", "starting_structure": "a calculated one, made by putting other elements into a structure from the Materials Project or the Crystallography Open Database and relaxing it with the learned potential PET-OMat"}, "ground_state": {"method": "r²SCAN", "program": "dft", "energy_above_hull_meV_per_atom": 15, "magnetic_order": "none"}, "notes_on_the_results": {"notes": ["The plasma frequency is 1.76 eV in the ab plane and 5.06 along c, with a root mean square of 3.25. On their own k-mesh, these sums have 0.63 states per eV and atom at the Fermi level.", "The resistivity times λ is 51.7 × 10⁻¹⁶ Ω m² in the ab plane and 7.93 along c, with a harmonic mean of 18.2."]}, "run_times": {"this_property": ["r²SCAN single point with band energies (9 atoms, 275 k-points, bands at 49 k-points): 18 s on 4 vCPUs (AMD EPYC).", "r²SCAN single point with band energies, 4 runs (9 atoms, 275 k-points): from 14 s (bands at 120 k-points) to 39 s (bands at 320 k-points) on 16 vCPUs, summing to 2.0 min.", "BoltzTraP2, band interpolation and Boltzmann transport, 3 runs (9 atoms, 9 bands): from 3 s (49 irreducible k-points) to 4 s (266 irreducible k-points) on 4 vCPUs (AMD EPYC), summing to 10 s.", "Together these used 33 vCPU-minutes."]}}